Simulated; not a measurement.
{"formula": "YAuSn", "space_group": "F-43m", "property": "infrared spectrum", "method": {"name": "r²SCAN, from the harmonic vibrations at Γ and the Born charges", "program": "dft", "known_error": "In our tests of r²SCAN on 200 measured infrared and Raman lines of 41 crystals, half of the frequencies were within 1.6% and nine in ten within 7%, soft ones worst, but no intensity was compared with a measurement."}, "notes": ["By symmetry, the optical modes are 2T2, seen in both Raman and infrared spectra.", "The lines are at their harmonic, transverse frequencies. Stability away from Γ wasn't calculated. Intensities are areas, averaged over directions and for a mole of the formula as it's written. A relative one has the largest as 100. Only the main shares of the kinetic energy are given.", "The remaining notes are on the crystal's structure and ground state.", "In an intermetallic compound, boride, carbide or silicide of a transition metal, the gap in r²SCAN can be too wide as well as too narrow.", "With spin–orbit coupling a gap in r²SCAN is usually too narrow, so it needn't be nearer the real one than the gap without."], "caution": "Some of these results are doubtful; see the notes after them.", "values": {"infrared_active_lines": 2, "strongest_line_cm-1": null}, "structure": {"cell": {"a": 6.697}, "sites": [["Y", "4a", 0, 0, 0], ["Au", "4c", 0.25, 0.25, 0.25], ["Sn", "4b", 0.5, 0.5, 0.5]], "relaxed_in": "r²SCAN", "starting_structure": "a calculated one from the Alexandria database"}, "ground_state": {"method": "r²SCAN", "program": "dft", "energy_above_hull_meV_per_atom": 0, "magnetic_order": "none"}, "notes_on_the_results": {"notes": ["In r²SCAN the gap is only 0.13 eV, under the 0.3 eV that we ask of an infrared spectrum. So the spectrum's numbers are only as calculated, and none but the number of lines counts as a value.", "The Born charges, as means over directions and each element's atoms, are 1.35 for Y, −1.41 for Au and 0.06 for Sn. A flat surface's strongest phonon polariton, at which the permittivity is −1, lies at 169 cm⁻¹.", "Spin–orbit coupling closes the gap in r²SCAN, so these values, which leave it out, may be far off.", "The remaining notes are on the crystal's structure and ground state.", "Spin–orbit coupling takes the ground state's density of states at the Fermi level from 0.00 to 0.03 per eV per atom."]}, "run_times": {"this_property": ["r²SCAN DFPT Γ-point phonons, permittivity and Born charges with their ground state (3 atoms, 7×7×7 k-mesh, 9×9×9 k-mesh for the density and further k-points of its own for the field's response): 47 s on 4 vCPUs (Intel Xeon)."]}}